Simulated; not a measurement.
{"formula": "Sr2CrO4", "space_group": "P2_1/c", "property": "electric field gradients and quadrupole couplings", "method": {"name": "r²SCAN+U (U = 1 eV on Cr)", "program": "dft", "known_error": "In our tests on 74 crystals, none a known magnet or with a U, 83 quadrupole couplings lay typically 10% from the measured ones, but small ones can be far off, and in four salts with nearly degenerate d orbitals Fe's Mössbauer splittings were mostly 1.6 to 3 times too large."}, "notes": ["The gradients are for atoms at rest. Vzz is the tensor's principal value of largest size. A coupling is the size of eQVzz/h, for the isotope's tabulated quadrupole moment Q (Stone, IAEA, INDC(NDS)-0833, 2021). A site's number counts its element's sites in the structure's order.", "The gradients are those of the magnetic state, whose order, uneven filling of the orbitals or slight distortion can give a site a gradient or an asymmetry that the structure's symmetry forbids. Where it makes a site's atoms differ, the largest is given. An NQR line leaves out the hyperfine field of that order, which would split it.", "The remaining notes are on the crystal's structure and ground state.", "In our tests on oxides, the gap in r²SCAN with a U missed measured ones by 0.5 eV on average, and was about as often too wide as too narrow.", "r²SCAN+U can choose the wrong magnetic order, or give one to a crystal that really has none."], "caution": "The crystal's structure or ground state is in some doubt; see the notes after the results.", "structure": {"cell": {"a": 5.847, "b": 7.237, "c": 11.017, "beta": 116.19}, "sites": [["Sr", "4e", 0.0166, 0.0035, 0.3004], ["Sr", "4e", 0.2937, 0.6498, 0.5669], ["Cr", "4e", 0.3524, 0.2144, 0.5837], ["O", "4e", 0.1445, 0.167, 0.1373], ["O", "4e", 0.2666, 0.1688, 0.9257], ["O", "4e", 0.2706, 0.5175, 0.0609], ["O", "4e", 0.3221, 0.7499, 0.3076]], "relaxed_in": "r²SCAN+U (U = 1 eV on Cr)", "starting_structure": "a guess, made by putting other elements into a known structure and scaling its cell"}, "values": {"sites": {"Sr1": {"Vzz_1e21_V_per_m2": 4.93, "asymmetry": 0.7, "isotope": "87Sr", "quadrupole_coupling_size_MHz": 36.3, "highest_NQR_line_MHz": 5.81}, "Sr2": {"Vzz_1e21_V_per_m2": -5.84, "asymmetry": 0.44, "isotope": "87Sr", "quadrupole_coupling_size_MHz": 43.1, "highest_NQR_line_MHz": 7.06}, "Cr": {"Vzz_1e21_V_per_m2": 1.54, "asymmetry": 0.55, "isotope": "53Cr", "quadrupole_coupling_size_MHz": 5.6, "highest_NQR_line_MHz": 2.94}, "O1": {"Vzz_1e21_V_per_m2": 4.23, "asymmetry": 0.55, "Vzz_axis": "towards a neighbouring Cr", "isotope": "17O", "quadrupole_coupling_size_MHz": 2.62, "highest_NQR_line_MHz": 0.746}, "O2": {"Vzz_1e21_V_per_m2": 4.29, "asymmetry": 0.67, "Vzz_axis": "towards a neighbouring Cr", "isotope": "17O", "quadrupole_coupling_size_MHz": 2.65, "highest_NQR_line_MHz": 0.741}, "O3": {"Vzz_1e21_V_per_m2": 3.75, "asymmetry": 0.23, "Vzz_axis": "towards a neighbouring Cr", "isotope": "17O", "quadrupole_coupling_size_MHz": 2.32, "highest_NQR_line_MHz": 0.69}, "O4": {"Vzz_1e21_V_per_m2": 3.41, "asymmetry": 0.54, "Vzz_axis": "towards a neighbouring Cr", "isotope": "17O", "quadrupole_coupling_size_MHz": 2.11, "highest_NQR_line_MHz": 0.603}}}, "ground_state": {"method": "r²SCAN+U", "program": "dft", "energy_above_hull_meV_per_atom": 5, "magnetic_order": "antiferromagnetic"}, "notes_on_the_results": {"notes": ["By Löwdin's projections, O1's p orbital along the axis of Vzz holds 1.56 electrons, and the two across it 1.70 each on average; O2's p orbital along the axis of Vzz holds 1.56 electrons, and the two across it 1.70 each on average; O3's p orbital along the axis of Vzz holds 1.54 electrons, and the two across it 1.69 each on average. These counts move charge from anions to cations, so they compare only between sites with like neighbours, and to about 0.03 electron. In our tests an imbalance of under 0.2 electron followed the gradient poorly.", "The remaining notes are on the crystal's structure and ground state.", "The crystal's relaxation moved far from the starting structure.", "The crystal lies 5 meV per atom above another structure of this formula, a measured one (COD 1539958) in space group Pna2_1.", "The electrons with a U may settle in several states, and this is the lowest that a search found in this cell."]}, "run_times": {"this_property": ["r²SCAN+U single point with electric field gradients (28 atoms, 90 k-points, spin-polarised): 2.5 min on 16 vCPUs (Intel Xeon).", "r²SCAN+U single point (28 atoms, 90 k-points, spin-polarised): 2.1 min on 16 vCPUs (Intel Xeon).", "Together these used 73 vCPU-minutes."]}}